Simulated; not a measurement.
{"formula": "AgRu(PO4)2", "space_group": "C2/m", "property": "relaxed structure and formation energy", "method": {"name": "r²SCAN", "program": "dft", "known_error": "On oxides and halides in our tests, it missed measured formation enthalpies by 0.07 eV per atom and volumes by 1% on average. Its competing phases and elements may have used any of our builds. Put on one zero, their energies agreed within 0.13 meV per atom in nine of ten, but about one magnetic run in fifty ended in another state."}, "notes": ["A learned potential took the relaxation's first steps, and DFT finished it. No distortion of lower symmetry was looked for, except any that an order of spins or orbitals brings, so the crystal may be unstable against one.", "The hull is built from a list of measured and predicted phases of these elements, in the same method. Most of those were relaxed by a learned potential and then loosely by DFT, which in a few left the potential's cell as it was.", "In our tests the cohesive energies of 22 transition metals missed by 0.4 eV per atom on average, and a compound carries its elements' errors in proportion.", "A label such as O1 counts that element's sites, in the structure's order.", "Through its 6 O, Ag shares edges with 2 Ru, and corners with 6 P. Through its 6 O, Ru shares edges with 2 Ag, and corners with 6 P. Through its 4 O, P shares corners with 3 Ag and 3 Ru.", "The formation energy is relative to fcc Ag, hcp Ru, black P (measured enthalpies usually start from red P or else from white P, which lies higher) and O₂ molecules.", "Our list of phases has no other structure of this formula, so none was compared.", "Without a U, r²SCAN can turn an insulating oxide or halide with moments into a metal.", "The calculation leaves out spin–orbit coupling, which is strong on Ru, and can change or remove the moments, and with them the order and any gap.", "r²SCAN can give a metal moments that are too large, or that the real one lacks, and can choose the wrong order."], "caution": "Some of these results are doubtful; see the notes after them.", "values": {"formation_energy_eV_per_atom": -1.675, "energy_above_hull_meV_per_atom": 11, "cohesive_energy_eV_per_atom": 4.9, "band_gap_eV": 0.0, "states_at_fermi_level_per_eV_per_atom": 0.1, "unenhanced_sommerfeld_coefficient_mJ_per_K2_per_mol_of_atoms": 0.24, "density_g_per_cm3": 4.4, "volume_Å3_per_atom": 12.54, "magnetic_order": "antiferromagnetic", "kind_of_order_is_decided_in_this_method": true, "net_moment_μB_per_formula_unit": 0.0, "dimensions_of_bonding": 3, "is_polar": false, "nearest_neighbours_Å": {"P–O": 1.49, "Ru–O": 1.92, "Ag–O": 2.14}, "neighbours": {"Ag": "6 O (2 at 2.14 and 4 at 2.60 Å, the nearest two 180° apart)", "Ru": "6 O (2 at 1.92 and 4 at 1.97 Å) [RuO₆ octahedron, angles 86 to 94°]", "P": "4 O (1 at 1.49, 1 at 1.55 and 2 at 1.56 Å)", "O1": "1 P at 1.55 Å and 1 Ru at 1.92 Å (P–O–Ru 139°)", "O2": "1 P at 1.49 Å and 1 Ag at 2.14 Å (P–O–Ag 133°)", "O3": "1 P at 1.56 Å, 1 Ru at 1.97 Å (P–O–Ru 134°) and 1 Ag at 2.60 Å"}, "shortest_distances_of_other_pairs_Å": {"Ag–Ru": 3.6}, "lowest_mixture_of_other_formulas": [{"formula": "RuO(PO4)", "space_group": "C2/c", "share_of_atoms": 0.389, "formation_energy_eV_per_atom": -1.666, "structure_is_from": "our own calculations"}, {"formula": "Ag3P2O7", "space_group": "C2/c", "share_of_atoms": 0.333, "formation_energy_eV_per_atom": -1.503, "structure_is_from": "OQMD"}, {"formula": "RuP2O7", "space_group": "P-1", "share_of_atoms": 0.278, "formation_energy_eV_per_atom": -1.935, "structure_is_from": "OQMD"}], "energy_above_that_mixture_meV_per_atom": 11}, "structure": {"cell": {"a": 8.027, "b": 5.21, "c": 7.206, "beta": 93.24}, "sites": [["Ag", "2a", 0, 0, 0], ["Ru", "2c", 0, 0, 0.5], ["P", "4i", 0.3445, 0, 0.2825], ["O", "4i", 0.2331, 0, 0.4507], ["O", "4i", 0.2575, 0, 0.0941], ["O", "8j", 0.0403, 0.2583, 0.6966]], "relaxed_in": "r²SCAN", "before_relaxation": {"source": "a calculated one, made by putting other elements into a structure from the Materials Project or the Crystallography Open Database and relaxing it with the learned potential PET-OMat", "space_group": "C2/m", "cell": {"a": 8.266, "b": 5.267, "c": 7.45, "beta": 95.17}, "sites": [["Ag", "2a", 0, 0, 0], ["Ru", "2c", 0, 0, 0.5], ["P", "4i", 0.3356, 0, 0.2915], ["O", "4i", 0.2282, 0, 0.4526], ["O", "4i", 0.2478, 0, 0.1058], ["O", "8j", 0.0483, 0.2613, 0.6867]]}}, "notes_on_the_results": {"notes": ["The states at the Fermi level are averaged over about 0.1 eV. Its bands overlap so little that this average may be what gives it most of them, so they and the Sommerfeld coefficient are only rough.", "Any gap is under 0.05 eV, as the valence and conduction bands touch or nearly do."]}, "run_times": {"relaxation_and_ground_state": ["The learned potential PET-MAD, first guess at the structure, which DFT may not use (12 atoms): 12 s on 4 vCPUs (AMD EPYC).", "r²SCAN single point, 2 runs (12 atoms): 11 s (60 k-points, spin-polarised) and 11 s (192 k-points, light settings) on 4 vCPUs (AMD EPYC).", "r²SCAN single point, 15 runs (spin-polarised): from 7 s (12 atoms, 192 k-points, light settings) to 44 s (24 atoms, 360 k-points) on 16 vCPUs (AMD EPYC), summing to 4.3 min.", "r²SCAN relaxation, 5 runs (spin-polarised): from 19 s (12 atoms, 288 k-points, 7 steps) to 2.7 min (24 atoms, 360 k-points, 2 steps) on 16 vCPUs (AMD EPYC), summing to 5.7 min.", "r²SCAN single point with band energies, 2 runs (24 atoms, 360 k-points, spin-polarised): 79 s (bands at 14 k-points) and 2.3 min (bands at 394 k-points) on 16 vCPUs (AMD EPYC).", "Together these used 3.7 vCPU-hours."]}}